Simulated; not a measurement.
{"formula": "SiO2", "space_group": "P3_221", "property": "point defect", "of": {"defect": "Zn on Si's site"}, "method": {"name": "r²SCAN supercell at one k-point, searched from several starting structures in PBEsol, corrected for its size, and set against HSE06's band edges, with the energies of the states that are stable or nearly so from a larger supercell of 162 atoms", "program": "VASP 6.6.1, with our DFT code for the band edges and the permittivity, and pydefect 0.10.1 for the correction", "known_error": "This sort of defect wasn't checked systematically, but donors' levels deeper than 0.1 eV were 0.4 eV from measured ones on average, and anion vacancies' 0.6 eV, and localised holes were up to 0.8 eV too deep; formation energies were 0.5 eV off for Schottky and Frenkel pairs, nearly all in halides, and a like calculation of neutral oxygen vacancies was 0.8 eV off; those tests had no larger supercell."}, "notes": ["Charges from +4 to −2 were calculated, in a supercell of 72 atoms whose images lie 9.8 Å apart. There, at one mean-value k-point, away from Γ, VASP relaxed 40 defect structures with PBEsol, and then, with r²SCAN, the best at each charge that the defect held. A relaxation stops, often at its first step in the second functional, once it is predicted to gain under 4 meV more in the first or 8 meV in the second, and that gain is counted. One that runs out of steps may have up to 50 meV left. The size correction (after Kumagai and Oba) uses a static permittivity of 4.4 to 4.6 by axis.", "The remaining notes are on the crystal's structure and ground state.", "The gap in r²SCAN is typically 20 to 30% too narrow, by our tests."], "caution": "Some of these results are doubtful; see the notes after them.", "structure": {"cell": {"a": 4.923, "c": 5.418}, "sites": [["Si", "3a", 0.4693, 0, "2/3"], ["O", "6c", 0.1448, 0.7315, 0.5483]], "relaxed_in": "r²SCAN", "starting_structure": "a measured one from the Crystallography Open Database"}, "values": {"host_band_gap_eV": 7.78, "stable_charges": [0, -1, -2], "further_charges_may_be_stable": true, "transition_levels": [{"charges": "0/-1", "above_valence_band_eV": null, "below_conduction_band_eV": null}, {"charges": "-1/-2", "above_valence_band_eV": 4.45, "below_conduction_band_eV": 3.33, "kind": "hole localised at the defect"}], "formation_energy_with_fermi_level_at_valence_band_top_eV": {"0": null, "-1": 6.65, "-2": 11.1}, "formation_energy_with_fermi_level_in_mid_gap_eV": 2.76, "growth_for_these_energies": {"favours_the_defect": "most", "chemical_potentials_from_elements_at_0_K_eV": {"Zn": -2.29, "Si": -6.86}, "in_equilibrium_with": ["O₂ gas at 1000 K and 1 bar", "solid Zn₂SiO₄ from the Materials Project"]}, "unpaired_electrons": {"0": 2, "-1": 1, "-2": 0}}, "ground_state": {"method": "r²SCAN", "program": "our DFT code", "energy_above_hull_meV_per_atom": 0, "magnetic_order": "none"}, "notes_on_the_results": {"notes": ["Aligned by the mean electrostatic potential, HSE06's valence-band top lies 0.88 eV below r²SCAN's, and its conduction-band bottom 0.30 eV above r²SCAN's, whose gap is 6.60 eV with the supercell's settings. Unless it is said below, a deep level stays put while those edges move, so its depth changes by that edge's shift.", "With r²SCAN, VASP also relaxed the states that are stable or nearly so in a larger supercell, of 162 atoms whose images lie 13.8 Å apart, and corrected them likewise. That changed their energies by +0.34 eV at +3, +0.20 eV at +2, +0.13 eV at +1, −0.04 eV at 0, −0.01 eV at −1 with the hole trapped and +0.05 eV at −2. The results include those changes, while the structures, the relaxation that follows a capture and any other state's energy are the first cell's. Counting from the valence-band top, the first cell alone gave (+3/+2) at 0.12 eV; (+2/0) at 1.29 eV; (0/−1) unsettled at 1.38 eV; (−1/−2) at 4.39 eV. Not all of that is settled. A still larger cell might move (+2/0) by up to as much again, either way.", "At the level (−1/−2) the hole is localised on a single Zn (one with 4 O neighbours). Its energy is taken from the orbital that it empties, in the distorted cell with that orbital filled, since r²SCAN would spread it out, and moves with the valence-band top from r²SCAN to HSE06.", "At a charge of −2, it has 4 O at 1.92 Å, where Si had 4 O at 1.61 Å. At a charge of 0, with two unpaired electrons and 83% of the atoms' spin on four O and one Zn, it has 4 O at 1.83 to 1.87 Å, where Si had 4 O at 1.61 Å. At a charge of +2, with two unpaired electrons and 83% of the atoms' spin on two O, it has 3 O at 1.83 to 2.14 Å, where Si had 4 O at 1.61 Å (of which 2 O are now 3.12 to 3.23 Å away), and lies 2.0 Å off the site, and one O atom has moved 1.8 Å off its site, and two O have formed a bond of 1.27 Å. At a charge of −1 the defect has the localised hole. 43% of its orbital is on one Zn, with 51% in all on four O nearby. The Zn's 4 bonds to O, of 1.92 Å, shorten by 0.08 Å.", "The following capture's numbers are only for information, and aren't settled, since the carrier is loosely trapped, and in GaN such a one's emission came out 0.8 eV too low. At a charge of −1 the defect can capture an electron from the conduction-band bottom, which frees 3.33 eV. The atoms then move, by 2.5 amu^½ Å in mass-weighted distance, and give 0.98 eV to phonons, so the emission peaks at 2.34 eV. Of that relaxation, 0.41 eV is the correction for the cell's size, mostly for the ions' polarisation beyond it. The motion and its forces are only those within the cell. By the forces that set off that motion, the phonons' mean energy is 100 meV, and so the Huang–Rhys factor is 9.8. That makes the band 0.74 eV wide at half its height in the cold, and 0.75 eV at 300 K. The two states' parabolas cross 1.4 eV up, which is the classical barrier to capture without light. Any error in HSE06's gap passes into these energies.", "At a charge of +4 and 0 at least one starting structure didn't settle, or rearranged the whole cell, and is left out. The spin isn't settled, since in the first supercell, with no unpaired electrons the charge of +2 lies only about 0.01 eV higher than with two.", "At a charge of 0 the second hole comes out 3.05 eV less deep than the first, but from plain r²SCAN, which tends to spread such carriers. So that charge may well lie lower, and its energy and levels aren't settled. By this method a hole also traps itself in the perfect crystal, by 0.68 eV, so no more than the rest of its depth binds it to the defect. Whether a charge more positive than 0 is stable isn't known, since that turns on an energy that this method can't give.", "These numbers aren't settled, and are only for information. With the Fermi level at the valence-band top, the formation energy came out at 2.91 eV at a charge of +3, 2.89 eV at +2, 4.38 eV at +1 and 5.24 eV at 0. Counted from the valence-band top, the runs put the level (+2/0) at 1.18 eV and the level (0/−1) at 1.40 eV.", "O₂ is taken as no richer than at 1000 K and 1 bar, and all else is at 0 K. With the Fermi level less than 2.23 eV below the conduction-band bottom its energy is below zero, so it would form until it had pushed the Fermi level back. The supercell's shape and volume were held, and the strain around this Zn reaches its images, so the formation energies may be too high or too low.", "The size correction reaches 1.9 eV in the first supercell, so the energy at a charge of −2 is less sure. In GaN, two holes that spread as far over their neighbours as this one still came out about 0.2 eV too deep in the larger supercell. No charge more negative than −2 was calculated, so any level at which this Zn takes electrons into its own s shell is missing. Each charge's spin was chosen at a k-point that splits degenerate levels, and in PBEsol unless another came close there, so a higher one may be the true one. At a charge of +2 it has moved so far that it is really an interstitial beside a vacancy. Only the nearest neighbours are listed, so longer bonds may be left out. HSE06 often makes so wide a gap too narrow, by a few tenths of an eV or, in the widest, by over 2 eV, so levels may lie further from one edge or both than is given, and one just inside the true gap may be missed. The edges' error also passes into the formation energies of charged states, and of those with a shallow or localised carrier.", "This defect has no settled list of stable charges in HSE06 or DD-RSH-CAM, so the functionals aren't compared on those, or on whether it has donor or acceptor levels. The one level that can be compared is (−1/−2): r²SCAN, HSE06 and DD-RSH-CAM put it 57%, 42% and 51% of the way up their gaps, and differ by 15% of the gap. Levels that aren't settled in r²SCAN, HSE06 or DD-RSH-CAM are left out of this comparison, and the functionals may differ more on those. These results aren't independent: each hybrid starts from r²SCAN's structures and spins and tries no other charge, and r²SCAN takes HSE06's band edges."]}, "run_times": {"this_property": ["Our DFT code, r²SCAN single point (9 atoms, 5×5×5 k-mesh): 3 s on 4 vCPUs (AMD EPYC).", "Our DFT code, HSE06 single point with band energies (9 atoms, 4×4×4 k-mesh, bands at 3 k-points): 11 s on 16 vCPUs (AMD EPYC).", "Our DFT code, r²SCAN single point with band energies (9 atoms, 180 k-points, bands at 4 k-points): 4 s on 4 vCPUs (AMD EPYC).", "Our DFT code, r²SCAN DFPT Γ-point phonons, permittivity and Born charges with their ground state (9 atoms, 5×5×5 k-mesh, further k-points of its own for the field's response): 11 s on 16 vCPUs (AMD EPYC).", "pydefect, finite-size charge corrections, 54 runs: 2 to 5 s each on 4 vCPUs, summing to 2.2 min.", "Its runs, timed or not, include those on the perfect crystal, and any on an element, but not those behind its hull of competing phases."]}}